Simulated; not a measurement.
{"title": "On fluorinated monoclinic ZrO₂(-111), with 18.0 F per nm², one Zr atom takes 3 C₂H₅ in exchange for the surface's halide", "sort": "ligand exchange", "process": "A model of a step in thermal atomic layer etching. Materials and reagents are varied systematically, so this pair needn't be a known or workable etch.", "surface": "fluorinated monoclinic ZrO₂(-111), with 18.0 F per nm². The reacting atom is one of the top Zr atoms, chosen for its bonds to F. As prepared it has 5 F and 3 O as neighbours, of which 1 F is terminal. But the starting surface here is a rebuilt form that a search found, 0.85 eV below the prepared one in r²SCAN+rVV10, in which the Zr atom has already come out onto the surface, 6.4 Å from its site, and has 6 F as neighbours. An O and an F have also traded sites 8 Å from that atom, which gives 0.2 eV of that gain.", "notation": "Each energy is that of its equation's right side less the left, so it's negative where energy is released. What isn't in square brackets is a gas.", "series": [{"series": "On fluorides and fluorinated surfaces, a metal atom takes 3 C₂H₅ in exchange for the surface's halide", "what_changes": "the surface", "here": "fluorinated monoclinic ZrO₂(-111), with 18.0 F per nm²"}, {"series": "On fluorinated monoclinic ZrO₂(-111), with 18.0 F per nm², one Zr atom takes 3 of an anionic ligand in exchange for the surface's halide", "what_changes": "the ligand", "here": "C₂H₅"}, {"series": "On fluorinated monoclinic ZrO₂(-111), with 18.0 F per nm², one Zr atom takes one C₂H₅ after another", "what_changes": "their number", "here": 3}], "method": {"slab": "The slab was cut from the bulk crystal, with 3 trilayers, of which the lowest is held. Some of the top layer's O were each exchanged for two F, at places that were sought with the learned potential PET-MAD and ranked in r²SCAN+rVV10. That layer is an oxyfluoride, with about a quarter of the F below the surface. Its back has the same ending, which is held too. For this record DFT relaxed all but the 48 held atoms of the slab's 132 (Zr₃₆O₄₈F₄₈), in a periodic cell of 11.97 by 12.18 Å at 114° (1.33 nm²) that is 30 Å high.", "dft": "Plane-wave PAW DFT in our DFT code, with a cutoff of 570 eV (around which the plane waves fade out), the Γ point alone, Gaussian smearing of 0.02 eV and a dipole correction. Each gas is one molecule in a box, at the same cutoff. Structures were converged on r²SCAN+rVV10's own forces, to 0.03 eV/Å unless a doubt says otherwise, by our optimiser, in which a learned potential only chooses the next point. Each energy is then a single point with a search for lower electronic states, magnetic ones included. The values in HSE06-D3(BJ), rev-vdW-DF2, RPBE and ωB97M-V are such single points on r²SCAN+rVV10's structures, and not those methods' own minima or saddles. RPBE has no dispersion term, so can put a state that dispersion binds, as it does a large adsorbed molecule, far too high.", "search": "Each changed surface was searched with the potential PET-MAD-S 1.6, learned from r²SCAN without spin, with D3(BJ) added, in 480 to 768 relaxations from random starts, short hot dynamics, ligands placed anew and hops of anions. Only forms in which every ligand is whole and bonded to the reacting atom, and no other metal atom has moved by over 1.6 Å, were counted. Those counts include a deeper search, from new starts and with more moves of anions, for the starting surface, the surface with 2 C₂H₅ on its Zr atom and 2 F fewer, the surface with 3 C₂H₅ on its Zr atom and 3 F fewer and the surface without its Zr atom and 4 F. The prepared surface stays the start unless DFT puts another form over 0.1 eV lower. For the surface with 3 C₂H₅ on its Zr atom and 3 F fewer, DFT also relaxed a form that was found from another start, or on the matching slab of Hf. A further search began from a form of the state before that DFT had relaxed. The vacancy was also searched without the limit on moves, which found nothing over 0.1 eV below the given form. More starts were then made from these states' forms and their relatives' (with other ligands, or more or fewer, on this slab or a like one), and most were first relaxed and ranked with a second learned potential. Such a start led DFT to the given form of [the starting surface], [the surface with 2 C₂H₅ on its Zr atom and 2 F fewer], [the surface with 3 C₂H₅ on its Zr atom and 3 F fewer] and [the surface without its Zr atom and 4 F]. This record's counts and times leave out that ranking, and the starts that weren't kept. Molecules' shapes and spins were searched with the learned potential OrbMol-v2. DFT relaxed the lowest one or few of each, and its own lowest is given. A lower form may exist."}, "known_errors": ["This sort missed our check against the temperatures at which chlorosilanes and TiCl₄ begin to etch fluoride powders, which tests only an order. Over 17 cases, the energy of an atom's whole removal from one flat face in r²SCAN+rVV10 put 28 of 38 like pairs (74%) in the measured order, where the mark was 75% and chance gives 50%. Those cases rest on seven slabs, and no other ligand or sort of surface was tested.", "A search with twice the effort and another seed led DFT to a form of one of the changed surfaces over 0.1 eV lower in 11 of 46 repeated cases (by up to 1.33 eV). Those repeats were made without any deeper search. On halides, slabs with 1.5 to 2.1 times the atoms changed 12 cases' energies by 0.076 eV on average (2.1% of their mean size), and by at most 0.22. VASP, on the same structures and where it found the same total moments, changed 26 cases' energies by 0.035 eV on average (1.3% of their mean size), and by at most 0.18. A finer k-mesh changed 24 cases' energies by 0.007 eV on average (0.2% of their mean size), and by at most 0.08.", "With two or more ligands on the atom, one search alone can miss a far lower form. ", "Molecules and crystals passed our check of the changes between like cases, against measured or tabulated enthalpies, which include the vibrations that these energies lack. r²SCAN+rVV10's mean errors, with their shares of the enthalpies' mean size, were 0.17 eV (5%) for 19 sublimations of halides, 0.10 eV (9%) for 13 gaseous dimers and adducts, 0.31 eV (33%) for 9 gas reactions that each exchange two to four F for Cl (half of it from InF₃ alone) and 0.33 eV (35%) for 4 reactions that form gaseous acetylacetonates. In the first two groups its values mostly lie above the enthalpies. On r²SCAN+rVV10's structures the four shares were 4, 8, 50 and 52% in HSE06-D3(BJ); 11, 10, 39 and 46% in rev-vdW-DF2; 43, 42, 41 and 53% in RPBE; 4, 5, 35 and 24% in ωB97M-V.", "Energies are electronic ones, extrapolated to no smearing, with no zero-point, thermal or entropy terms and no spin–orbit coupling. They hold for this slab and coverage, and the slab's size wasn't varied for this case.", "These are differences between minima. No barrier was calculated, nor any decomposition of the ligands, and each gas is the one written molecule, though some would condense or form larger ones."], "doubts": ["Some of these results are doubtful; see the notes after them."], "values": [{"quantity": "energy to take up the last ligand from its acid", "definition": "[the surface with 2 C₂H₅ on its Zr atom and 2 F fewer] + C₂H₆ → [the surface with 3 C₂H₅ on its Zr atom and 3 F fewer] + HF", "eV": {"r²SCAN+rVV10": 2.68, "HSE06-D3(BJ)": 2.47, "rev-vdW-DF2": 2.58, "ωB97M-V": 2.63}}, {"quantity": "energy for the atom to leave with its ligands", "definition": "[the surface with 3 C₂H₅ on its Zr atom and 3 F fewer] → [the surface without its Zr atom and 4 F] + ZrF(C₂H₅)₃", "eV": {"r²SCAN+rVV10": 3.04, "HSE06-D3(BJ)": 2.95, "rev-vdW-DF2": 2.33, "RPBE": -0.4, "ωB97M-V": 3.2}, "agreement": "The 4 methods with dispersion agree on the sign, and span 0.87 eV, or 29% of r²SCAN+rVV10's value. RPBE, without dispersion, has the opposite sign to r²SCAN+rVV10."}, {"quantity": "energy for the atom to leave as its plain halide", "definition": "[the starting surface] → [the surface without its Zr atom and 4 F] + ZrF₄", "eV": {"r²SCAN+rVV10": 2.66, "HSE06-D3(BJ)": 2.46, "rev-vdW-DF2": 2.09, "RPBE": 0.89, "ωB97M-V": 2.71}, "agreement": "The 4 methods with dispersion agree on the sign, and span 0.62 eV, or 23% of r²SCAN+rVV10's value. RPBE, without dispersion, has the same sign as r²SCAN+rVV10."}, {"quantity": "energy of the whole removal from this site", "definition": "[the starting surface] + 3 C₂H₆ → [the surface without its Zr atom and 4 F] + ZrF(C₂H₅)₃ + 3 HF", "eV": {"r²SCAN+rVV10": 10.26, "HSE06-D3(BJ)": 9.74, "rev-vdW-DF2": 9.55, "RPBE": 8.57, "ωB97M-V": 10.22}, "agreement": "The 4 methods with dispersion agree on the sign, and span 0.71 eV, or 7% of r²SCAN+rVV10's value. RPBE, without dispersion, has the same sign as r²SCAN+rVV10."}, {"quantity": "energy to take up the last ligand from another reagent", "definition": "[the surface with 2 C₂H₅ on its Zr atom and 2 F fewer] + Zn(C₂H₅)₂ → [the surface with 3 C₂H₅ on its Zr atom and 3 F fewer] + ZnF(C₂H₅)", "eV": {"r²SCAN+rVV10": 1.37, "HSE06-D3(BJ)": 1.25, "rev-vdW-DF2": 1.31, "ωB97M-V": 1.37}}, {"quantity": "energy of the whole removal from this site by that reagent", "definition": "[the starting surface] + 3 Zn(C₂H₅)₂ → [the surface without its Zr atom and 4 F] + ZrF(C₂H₅)₃ + 3 ZnF(C₂H₅)", "eV": {"r²SCAN+rVV10": 6.3, "HSE06-D3(BJ)": 6.09, "rev-vdW-DF2": 5.75, "RPBE": 4.72, "ωB97M-V": 6.44}, "agreement": "The 4 methods with dispersion agree on the sign, and span 0.69 eV, or 11% of r²SCAN+rVV10's value. RPBE, without dispersion, has the same sign as r²SCAN+rVV10."}], "notes": ["In the search for the surface with 2 C₂H₅ on its Zr atom and 2 F fewer, the learned potential met a form 1.31 eV below the given one, in which a ligand broke up or bonded to another atom than a metal's, and which DFT didn't calculate. That potential is unreliable where electrons pass to such a metal: it put a hydride on ZrF₄ 2.2 eV lower with its H moved to an F, which in r²SCAN+rVV10 is 2.7 eV higher.", "With 2 C₂H₅, a form with a ligand on a neighbouring atom may lie lower.", "With 2 C₂H₅, 1 of the surface's own O has changed site. That state's energy includes this, on which the methods can differ much.", "With 2 C₂H₅, the Zr atom has moved 6.5 Å from its place in the rebuilt surface.", "In the search for the surface with 3 C₂H₅ on its Zr atom and 3 F fewer, the learned potential met a form 1.18 eV below the given one, in which a ligand broke up or bonded to another atom than a metal's, and which DFT didn't calculate. That potential is unreliable where electrons pass to such a metal: it put a hydride on ZrF₄ 2.2 eV lower with its H moved to an F, which in r²SCAN+rVV10 is 2.7 eV higher.", "With 3 C₂H₅, a form with a ligand on a neighbouring atom may lie lower.", "With 3 C₂H₅, 1 of the surface's own O has changed site. That state's energy includes this, on which the methods can differ much.", "With 3 C₂H₅, the Zr atom has moved 6.4 Å from its place in the rebuilt surface."], "states": {"about": "All of these are r²SCAN+rVV10's, unless a key names another method. An atom's number is its place in the cell, and a bonded neighbour is any atom within about 1.3 times the sum of the covalent radii. A slab's gap and edges are those of the whole thin slab at its k-points, surface states and underside included, so they aren't the material's own. Where a molecule has no bound empty level, its LUMO is a state of its box. The dipole is the whole cell's, and is positive where its positive end is on top. Numbers differ from state to state. Positions are those of the reacting atom, its ligands and their bonded neighbours, or of the atoms around a vacancy, with the vacuum along +z.", "each": [{"state": "the starting surface", "formula": "Zr₃₆O₄₈F₄₈", "other_starts_relaxed_by_dft_lie_higher_by_eV": [0.19, 0.33, 0.33, 0.37, 0.37, 0.43, 0.43, 0.85], "bonded_neighbours_Å": {"Zr112": "F128 1.89, F131 1.89, F95 1.90, F124 2.22, F130 2.22, F127 2.24"}, "bonds_that_tie_it_to_the_surface_Å": {"Zr112": [2.22, 2.22, 2.24]}, "bader_charges_e": {"Zr112": 2.82}, "gap_eV": {"r²SCAN+rVV10": 4.6, "HSE06-D3(BJ)": 5.74}, "band_edges_from_the_vacuum_eV": {"r²SCAN+rVV10": {"highest_filled": -9.79, "lowest_empty": -5.18}, "HSE06-D3(BJ)": {"highest_filled": -10.65, "lowest_empty": -4.91}}, "dipole_e_Å": -0.2, "positions_Å": "F95 0.27 -3.77 18.82; Zr112 -0.48 -2.16 18.16; F124 -1.20 -0.70 16.65; F127 0.88 -2.41 16.40; F128 -1.99 -1.82 19.26; F130 -1.85 -3.40 16.92; F131 0.73 -0.84 18.77"}, {"state": "the surface with 2 C₂H₅ on its Zr atom and 2 F fewer", "formula": "Zr₃₆C₄H₁₀O₄₈F₄₆", "other_starts_relaxed_by_dft_lie_higher_by_eV": [0.62, 0.75, 0.92, 0.93, 1.1, 1.69, 1.69, 1.69, 1.78], "bonded_neighbours_Å": {"Zr111": "F127 2.17, F130 2.20, F124 2.20, F120 2.25, C131 2.19, C138 2.20, C132 2.62, C139 2.63, H136 2.22, H143 2.23"}, "bonds_that_tie_it_to_the_surface_Å": {"Zr111": [2.17, 2.2, 2.2, 2.25]}, "ligands'_bonds_to_metal_atoms_Å": ["C₂H₅: C131–Zr111 2.19, C132–Zr111 2.62", "C₂H₅: C138–Zr111 2.20, C139–Zr111 2.63"], "rise_from_its_starting_place_Å": -0.52, "bader_charges_e": {"Zr111": 2.4, "C131": -0.4, "C138": -0.38, "sum over the ligands": -0.77}, "gap_eV": {"r²SCAN+rVV10": 2.05, "HSE06-D3(BJ)": 2.91}, "dipole_e_Å": 0.59}, {"state": "the surface with 3 C₂H₅ on its Zr atom and 3 F fewer", "formula": "Zr₃₆C₆H₁₅O₄₈F₄₅", "other_starts_relaxed_by_dft_lie_higher_by_eV": [0.55, 0.83, 0.97, 0.99, 0.99, 2.02, 2.04, 2.08, 2.38], "bonded_neighbours_Å": {"Zr111": "H141 2.17, H135 2.26, F129 2.17, F127 2.19, F124 2.26, C130 2.22, C144 2.25, C137 2.44, C131 2.65, C138 2.66"}, "bonds_that_tie_it_to_the_surface_Å": {"Zr111": [2.17, 2.19, 2.26]}, "ligands'_bonds_to_metal_atoms_Å": ["C₂H₅: C130–Zr111 2.22, C131–Zr111 2.65", "C₂H₅: C137–Zr106 2.42, C137–Zr111 2.44, C138–Zr111 2.66, H141–Zr111 2.17", "C₂H₅: C144–Zr111 2.25"], "rise_from_its_starting_place_Å": -0.51, "bader_charges_e": {"Zr111": 2.34, "C130": -0.36, "C137": -0.53, "C144": -0.42, "sum over the ligands": -1.29}, "gap_eV": {"r²SCAN+rVV10": 1.82, "HSE06-D3(BJ)": 2.69}, "band_edges_from_the_vacuum_eV": {"r²SCAN+rVV10": {"highest_filled": -5.99, "lowest_empty": -4.16}, "HSE06-D3(BJ)": {"highest_filled": -6.59, "lowest_empty": -3.9}}, "dipole_e_Å": 0.51, "positions_Å": "Zr106 -4.37 2.01 14.68; Zr111 -5.65 1.67 17.65; F124 -7.04 3.20 16.73; F127 -4.28 0.61 16.30; F129 -7.26 0.36 17.03; C130 -5.84 3.16 19.28; C131 -7.22 2.60 19.58; H132 -5.88 4.19 18.93; H133 -5.16 3.08 20.12; H134 -7.27 2.10 20.54; H135 -7.56 1.80 18.86; H136 -8.01 3.34 19.49; C137 -3.95 3.17 16.76; C138 -3.15 2.54 17.90; H139 -3.18 3.56 16.08; H140 -4.50 4.06 17.08; H141 -3.67 1.77 18.52; H142 -2.83 3.28 18.63; H143 -2.28 2.00 17.51; C144 -5.22 0.15 19.25; C145 -4.37 -1.04 18.80; H146 -4.81 0.59 20.16; H147 -6.23 -0.21 19.52; H148 -4.82 -1.57 17.95; H149 -3.36 -0.74 18.49; H150 -4.25 -1.78 19.60"}, {"state": "C₂H₆", "formula": "C₂H₆", "bonded_neighbours_Å": {"H1": "C2 1.09"}, "bader_charges_e": {"H1": -0.02, "C2": 0.06}}, {"state": "HF", "formula": "HF", "bonded_neighbours_Å": {"H1": "F2 0.92"}, "bader_charges_e": {"H1": 0.72, "F2": -0.72}}, {"state": "the surface without its Zr atom and 4 F", "formula": "Zr₃₅O₄₈F₄₄", "other_starts_relaxed_by_dft_lie_higher_by_eV": [0.06, 0.09, 0.1, 0.12, 0.15, 1.17, 1.21, 1.3, 1.33, 1.37], "bonded_neighbours_Å": {"F123": "Zr105 1.89", "F126": "Zr111 1.89", "F121": "Zr102 1.89", "Zr105": "F123 1.89, F99 2.23, O92 2.12, O109 2.15, O89 2.19, O86 2.23, O79 2.25", "F124": "Zr106 1.90", "Zr112": "F127 1.88, F117 2.12, F100 2.24, F114 2.41, O85 2.06, O109 2.15, O89 2.16", "Zr106": "F124 1.90, F119 2.19, O88 2.11, O108 2.13, O85 2.16, O91 2.25, O80 2.30"}, "gap_eV": {"r²SCAN+rVV10": 4.55, "HSE06-D3(BJ)": 5.69}, "dipole_e_Å": 0.01, "positions_Å": "Zr105 8.45 9.46 14.56; Zr106 14.61 13.20 14.60; Zr112 11.37 10.92 15.24; F121 5.50 10.90 16.69; F123 8.24 9.57 16.44; F124 14.81 12.93 16.47; F126 4.81 7.33 17.01"}, {"state": "ZrF(C₂H₅)₃", "formula": "ZrC₆H₁₅F", "other_starts_relaxed_by_dft_lie_higher_by_eV": [0.03], "bonded_neighbours_Å": {"Zr1": "F2 1.91, C17 2.21, C10 2.23, C3 2.23, C18 2.76"}, "bader_charges_e": {"Zr1": 2.28, "F2": -0.71, "C3": -0.44, "C10": -0.45, "C17": -0.43}, "homo_lumo_gap_eV": {"r²SCAN+rVV10": 4.23, "HSE06-D3(BJ)": 5.23}, "positions_Å": "Zr1 9.98 8.59 7.54; F2 9.37 7.47 6.11; C3 8.16 9.23 8.65; C4 7.46 10.30 7.81; H5 8.41 9.61 9.65; H6 7.50 8.37 8.80; H7 8.08 11.19 7.67; H8 6.53 10.65 8.27; H9 7.20 9.93 6.82; C10 11.35 7.38 8.81; C11 12.85 7.64 8.62; H12 11.06 7.58 9.86; H13 11.13 6.32 8.64; H14 13.11 8.69 8.83; H15 13.47 7.03 9.27; H16 13.16 7.44 7.59; C17 11.08 10.39 6.88; C18 11.16 10.97 8.30; H19 12.07 10.11 6.51; H20 10.64 11.09 6.17; H21 12.08 11.51 8.50; H22 11.12 10.20 9.09; H23 10.32 11.65 8.51"}, {"state": "ZrF₄", "formula": "ZrF₄", "bonded_neighbours_Å": {"Zr1": "F5 1.90, F3 1.90, F2 1.90, F4 1.90"}, "bader_charges_e": {"Zr1": 2.75, "F5": -0.69}}, {"state": "Zn(C₂H₅)₂", "formula": "ZnC₄H₁₀", "bonded_neighbours_Å": {"Zn1": "C2 1.93, C9 1.93"}, "bader_charges_e": {"Zn1": 0.78, "C9": -0.31}}, {"state": "ZnF(C₂H₅)", "formula": "ZnC₂H₅F", "bonded_neighbours_Å": {"Zn1": "F2 1.74, C3 1.90"}, "bader_charges_e": {"Zn1": 0.99, "F2": -0.72, "C3": -0.27}}]}, "notes_on_the_results": {"doubts": ["In the surface with 2 C₂H₅ on its Zr atom and 2 F fewer, 3 atoms that lay over 6 Å from the site have moved by over 0.9 Å, so its energy includes a wider rearrangement, and may depend on the cell.", "In the surface with 3 C₂H₅ on its Zr atom and 3 F fewer, 3 atoms that lay over 6 Å from the site have moved by over 0.9 Å, so its energy includes a wider rearrangement, and may depend on the cell."]}, "run_times": ["r²SCAN+rVV10 relaxation in our DFT code, with the learned potential PET-MAD choosing the steps, 59 runs (127 to 150 atoms): 41 to 639 s each on 16 vCPUs (AMD EPYC, AMD EPYC 9755, Intel Xeon).", "r²SCAN+rVV10 single point in our DFT code, with a search for lower electronic states, 59 runs (127 to 150 atoms): 79 to 414 s each on 16 vCPUs (AMD EPYC, AMD EPYC 9755, Intel Xeon).", "search for low forms with the learned potential PET-MAD and D3(BJ), 15 runs (127 to 150 atoms): 1,293 to 5,855 s each on 16 vCPUs (AMD EPYC, Intel Xeon).", "search for low forms with the learned potential PET-MAD and D3(BJ), 2 runs (132 atoms): 2,909 to 4,368 s each on 32 vCPUs (AMD EPYC, Intel Xeon).", "rev-vdW-DF2 single point in our DFT code, with a search for lower electronic states, 5 runs (127 to 150 atoms): 92 to 159 s each on 16 vCPUs (AMD EPYC 9755).", "RPBE single point in our DFT code, with a search for lower electronic states, 5 runs (127 to 150 atoms): 79 to 128 s each on 16 vCPUs (AMD EPYC 9755).", "HSE06-D3(BJ) single point in our DFT code, with a search for lower electronic states, 5 runs (127 to 150 atoms): 18 to 29 s each on one H100.", "ωB97M-V single point in our DFT code, with a search for lower electronic states, 5 runs (127 to 150 atoms): 46 to 63 s each on one H100.", "search for a molecule's low forms with the learned potential OrbMol-v2, 6 runs (2 to 23 atoms): 11 to 172 s each on 8 vCPUs (AMD EPYC, Intel Xeon).", "r²SCAN+rVV10 relaxation of a molecule in our DFT code, with the learned potential OrbMol-v2 choosing the steps, 7 runs (2 to 23 atoms): 12 to 81 s each on 16 vCPUs (AMD EPYC, Intel Xeon).", "r²SCAN+rVV10 single point of a molecule in our DFT code, with a search for lower electronic states, 5 runs (2 to 15 atoms): 32 to 51 s each on 8 vCPUs (AMD EPYC).", "rev-vdW-DF2 single point of a molecule in our DFT code, with a search for lower electronic states, 5 runs (2 to 15 atoms): 18 to 36 s each on 8 vCPUs (AMD EPYC).", "RPBE single point of a molecule in our DFT code, with a search for lower electronic states, 5 runs (2 to 15 atoms): 9 to 18 s each on 8 vCPUs (AMD EPYC).", "HSE06-D3(BJ) single point of a molecule in our DFT code, with a search for lower electronic states, 2 runs (2 to 8 atoms): 19 to 24 s each on 8 vCPUs (AMD EPYC).", "ωB97M-V single point of a molecule in our DFT code, with a search for lower electronic states, 2 runs (2 to 8 atoms): 65 to 66 s each on 8 vCPUs (AMD EPYC).", "r²SCAN+rVV10 single point of a molecule in our DFT code, with a search for lower electronic states, 2 runs (23 atoms): 85 to 237 s each on 16 vCPUs (AMD EPYC, Intel Xeon).", "rev-vdW-DF2 single point of a molecule in our DFT code, with a search for lower electronic states (23 atoms): 109 s on 16 vCPUs (Intel Xeon).", "RPBE single point of a molecule in our DFT code, with a search for lower electronic states (23 atoms): 57 s on 16 vCPUs (Intel Xeon).", "HSE06-D3(BJ) single point of a molecule in our DFT code, with a search for lower electronic states (23 atoms): 63 s on 16 vCPUs (AMD EPYC).", "ωB97M-V single point of a molecule in our DFT code, with a search for lower electronic states (23 atoms): 175 s on 16 vCPUs (AMD EPYC).", "HSE06-D3(BJ) single point of a molecule in our DFT code, with a search for lower electronic states, 3 runs (5 to 15 atoms): 10 to 13 s each on one H200.", "ωB97M-V single point of a molecule in our DFT code, with a search for lower electronic states, 3 runs (5 to 15 atoms): 14 to 20 s each on one H200."]}